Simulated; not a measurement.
{"formula": "Fe4Rh15Cu", "space_group": "P4/mmm", "property": "relaxed structure and formation energy", "method": {"name": "r²SCAN", "program": "dft", "known_error": "On magnetic metals in our tests, it missed measured formation enthalpies by 0.08 eV per atom and volumes by 2% on average. Its competing phases and elements may have used any of our builds. Put on one zero, their energies agreed within 0.13 meV per atom in nine of ten, but about one magnetic run in fifty ended in another state."}, "notes": ["A learned potential took the relaxation's first steps, and DFT finished it. No distortion of lower symmetry was looked for, except any that an order of spins or orbitals brings, so the crystal may be unstable against one.", "The hull is built from a list of measured and predicted phases of these elements, in the same method. Most of those were relaxed by a learned potential and then loosely by DFT, which in a few left the potential's cell as it was.", "In our tests the cohesive energies of 22 transition metals missed by 0.4 eV per atom on average, and a compound carries its elements' errors in proportion.", "The states at the Fermi level are averaged over about 0.1 eV.", "A label such as Fe1 counts that element's sites, in the structure's order.", "The formation energy is relative to ferromagnetic bcc Fe, fcc Rh and fcc Cu.", "Our list of phases has no other structure of this formula, so none was compared.", "r²SCAN puts the magnetic metals Cr, Fe and Co too low in energy beside many of their compounds, so one that has been made can seem unstable, most of all where that element is among its competing phases. In our tests, the formation energies of CoSb, Co₂P, Zr₂Co, HfCo₂, FeGe, FeSi and Cr₃Si lay about 0.1 to 0.2 eV per atom above measured ones, but those of Pt's alloys with Cr or Fe (CrPt₃, FePt, FePt₃ and Fe₃Pt) lay about as far below.", "r²SCAN can give a metal moments that are too large, or that the real one lacks, and can choose the wrong order."], "caution": "Some of these results are doubtful; see the notes after them.", "values": {"formation_energy_eV_per_atom": -0.07, "energy_above_hull_meV_per_atom": 40, "cohesive_energy_eV_per_atom": 5.28, "band_gap_eV": 0.0, "states_at_fermi_level_per_eV_per_atom": 0.88, "unenhanced_sommerfeld_coefficient_mJ_per_K2_per_mol_of_atoms": 2.09, "density_g_per_cm3": 11.31, "volume_Å3_per_atom": 13.44, "magnetic_order": "antiferromagnetic", "kind_of_order_is_decided_in_this_method": false, "net_moment_μB_per_formula_unit": 0.0, "dimensions_of_bonding": 3, "is_polar": false, "nearest_neighbours_Å": {"Fe–Rh": 2.65, "Rh–Rh": 2.66, "Rh–Cu": 2.67}, "neighbours": {"Fe1 and Fe2": "12 Rh at 2.65 to 2.68 Å [cuboctahedron]", "Rh1": "4 Cu at 2.67 Å and 8 Rh at 2.67 Å [cuboctahedron]", "Rh2, Rh3, Rh4 and Rh6": "4 Fe at 2.67 to 2.68 Å and 8 Rh at 2.66 to 2.68 Å [cuboctahedron]", "Rh5": "2 Fe at 2.65 Å, 8 Rh at 2.67 Å and 2 Cu at 2.67 Å [cuboctahedron]", "Cu": "12 Rh at 2.67 Å [cuboctahedron]"}, "shortest_distances_of_other_pairs_Å": {"Fe–Cu": 3.74, "Fe–Fe": 3.77, "Cu–Cu": 3.78}, "lowest_mixture_of_other_formulas": [{"formula": "Rh", "share_of_atoms": 0.5}, {"formula": "Fe5Rh6Cu", "space_group": "Cmmm", "share_of_atoms": 0.3, "formation_energy_eV_per_atom": -0.228, "structure_is_from": "Alexandria"}, {"formula": "Fe3Rh4Cu", "space_group": "R-3m", "share_of_atoms": 0.2, "formation_energy_eV_per_atom": -0.207, "structure_is_by_analogy": true}], "energy_above_that_mixture_meV_per_atom": 40}, "structure": {"cell": {"a": 3.775, "c": 18.855}, "sites": [["Fe", "2g", 0, 0, 0.1985], ["Fe", "2g", 0, 0, 0.3999], ["Rh", "1c", 0.5, 0.5, 0], ["Rh", "2e", 0, 0.5, 0.5], ["Rh", "2h", 0.5, 0.5, 0.2002], ["Rh", "2h", 0.5, 0.5, 0.3995], ["Rh", "4i", 0, 0.5, 0.1002], ["Rh", "4i", 0, 0.5, 0.2997], ["Cu", "1a", 0, 0, 0]], "relaxed_in": "r²SCAN", "before_relaxation": {"source": "a calculated one from the Alexandria database", "space_group": "P4/mmm", "cell": {"a": 3.821, "c": 18.974}, "sites": [["Fe", "2g", 0, 0, 0.1987], ["Fe", "2g", 0, 0, 0.4], ["Rh", "1c", 0.5, 0.5, 0], ["Rh", "2e", 0, 0.5, 0.5], ["Rh", "2h", 0.5, 0.5, 0.2001], ["Rh", "2h", 0.5, 0.5, 0.3999], ["Rh", "4i", 0, 0.5, 0.1008], ["Rh", "4i", 0, 0.5, 0.2999], ["Cu", "1a", 0, 0, 0]]}}, "notes_on_the_results": {"notes": ["The magnetic order is undecided, since the lowest states are too close to rank with confidence."]}, "run_times": {"relaxation_and_ground_state": ["The learned potential PET-OMat, first guess at the structure, which DFT may not use (20 atoms): 9 s on 4 vCPUs (AMD EPYC).", "r²SCAN single point, 2 runs (20 atoms): 38 s (256 k-points, light settings) and 47 s (36 k-points, spin-polarised) on 4 vCPUs (Intel Xeon).", "r²SCAN single point, 30 runs (spin-polarised): from 21 s (20 atoms, 256 k-points, light settings) to 3.1 min (40 atoms, 392 k-points) on 16 vCPUs, summing to 30 min.", "r²SCAN relaxation, 4 runs (spin-polarised): from 16 s (20 atoms, 144 k-points, 4 steps) to 4.4 min (40 atoms, 392 k-points, 4 steps) on 16 vCPUs, summing to 7.3 min.", "r²SCAN single point with band energies (40 atoms, 392 k-points, bands at 74 k-points, spin-polarised): 4.0 min on 16 vCPUs (Intel Xeon).", "Together these used 11 vCPU-hours."]}}